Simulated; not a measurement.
{"formula": "MgTaRuRh", "space_group": "F-43m", "property": "phonon-limited electrical resistivity", "method": {"name": "Harmonic phonons and their coupling to the electrons by linear response in r²SCAN, without spin–orbit coupling, and then the Boltzmann equation, whose result our own script scales to the converged plasma energy", "program": "dft", "known_error": "In our tests it gave 0.35 to 1.6 times the measured resistivities of 37 compounds, and typically 0.85 times."}, "notes": ["The mesh of phonons stands for a supercell 13 Å wide. The electrons' smearing of 0.4 eV, with which the phonons were calculated, can hide a weak charge-density wave. For the sums over the Fermi surface, the phonons and their coupling were interpolated onto a much denser mesh.", "The wire is a square one along an edge of the cubic cell, whose walls scatter every electron diffusely. Wires in other directions may differ: in our two tests on cubic metals, they gave up to 7% more in NiAl, and about twice as much in ReO₃.", "Spin–orbit coupling is left out, which may matter with Ta.", "In our tests on 20 superconductors, λ in r²SCAN was typically 1.5 times the value inferred from experiment."], "caution": "Some of these results are doubtful; see the notes after them.", "structure": {"cell": {"a": 6.222}, "sites": [["Mg", "4a", 0, 0, 0], ["Ta", "4b", 0.5, 0.5, 0.5], ["Ru", "4c", 0.25, 0.25, 0.25], ["Rh", "4d", 0.75, 0.75, 0.75]], "relaxed_in": "r²SCAN", "starting_structure": "a calculated one from the Alexandria database"}, "values": {"resistivity_300K_microohm_cm": 15, "resistivity_rise_300K_percent_per_K": 0.37, "resistivity_77K_microohm_cm": 1.9, "resistivity_of_8nm_wire_along_best_of_three_axes_300K_microohm_cm": 84, "current_weighted_mean_free_path_300K_nm": 60, "drude_lifetime_300K_fs": 120, "electronic_thermal_conductivity_by_wiedemann_franz_300K_W_per_m_K": 50, "plasma_energy_eV": 1.7, "root_mean_square_fermi_speed_1e6_m_per_s": 0.46, "states_of_both_spins_at_fermi_level_per_eV_per_atom": 0.08, "electron_phonon_coupling_lambda": 0.04, "transport_electron_phonon_coupling": 0.04, "phonon_energy_below_which_half_of_the_transport_coupling_lies_meV": 20, "phonon_energy_below_which_half_of_the_resistivity_at_77K_lies_meV": 20}, "ground_state": {"method": "r²SCAN", "program": "dft", "energy_above_hull_meV_per_atom": 0, "magnetic_order": "none"}, "notes_on_the_results": {"notes": ["The ground state is a semimetal, whose bands overlap by under 0.5 eV, so the values depend strongly on where the functional puts the bands' edges. Two such crystals that we compared with measurements got only about a third of their measured resistivities.", "In μΩ cm, the resistivity is 1207 times the transport coupling, λ_tr, over the square of the plasma energy in eV, times 0.94 for how fully 300 K excites the phonons, and times 1.00 for the rest: the current favours the states that scatter least, and the bands change within kT of the Fermi level. The rise with temperature and the value at 77 K are by Ziman's formula, which at 77 K lay 10 to 80% above the full Boltzmann equation in our tests.", "The mean free path isn't scaled to the converged plasma energy, and its convergence with the mesh for the Fermi surface wasn't checked. With an eighth of the points on the mesh for the Fermi surface, the resistivity comes out 5% lower, and the wire's differs by 2%. That is usually mostly the coarser mesh's own error, and no error bar. The full mesh's density of states is within 3% of the converged one. The phonons' own mesh wasn't refined. The phonons were calculated directly at none of the wavevectors that would double the primitive cell, so an instability there could be missed."]}, "run_times": {"this_property": ["r²SCAN single point (4 atoms, 6×6×6 k-mesh): 4 s on 4 vCPUs (Intel Xeon).", "r²SCAN relaxation, 2 runs (4 atoms): 11 s (9×9×9 k-mesh, 3 steps) and 13 s (15×15×15 k-mesh, 2 steps) on 4 vCPUs (Intel Xeon).", "r²SCAN DFPT electron–phonon coupling with its ground state, Boltzmann resistivity and Eliashberg equations (4 atoms, 9×9×9 k-mesh, 3×3×3 q-mesh, 22×22×22 fine k- and q-mesh): 10 min on 16 vCPUs (Intel Xeon).", "Together these used 2.8 vCPU-hours."]}}